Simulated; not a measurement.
{"formula": "NaBa3Y3Si6O20", "space_group": "Ama2", "property": "refractive index and optical absorption", "method": {"name": "r²SCAN by independent particles, moved to HSE06's gap, without excitons, local fields, phonons or spin–orbit coupling", "program": "dft", "known_error": "In our tests on 54 crystals with direct gaps over 1.2 eV, it missed the refractive index measured below the gap by 3% on average, while Abbe numbers were about a quarter too high, and absorption near the edge was often only half the measured."}, "notes": ["The onsets share the error of HSE06's gap. In our tests on 19 crystals other than halides to which it gave over 6 eV, HSE06 missed the measured gap, mostly an edge of absorption, by 0.65 eV on average, and was usually too narrow.", "The remaining notes are on the crystal's structure and ground state.", "The gap in r²SCAN is typically 20 to 30% too narrow, by our tests."], "structure": {"cell": {"a": 14.692, "b": 23.703, "c": 5.516}, "sites": [["Na", "4b", 0.25, 0.1113, -0.003], ["Ba", "4b", 0.25, 0.4199, 0.0658], ["Ba", "8c", 0.1135, 0.2567, 0.0655], ["Y", "4a", 0, 0, 0.6379], ["Y", "8c", 0.0305, 0.3905, 0.6417], ["Si", "4b", 0.25, 0.1894, 0.5463], ["Si", "4b", 0.25, 0.3214, 0.5949], ["Si", "8c", 0.0565, 0.1495, 0.6019], ["Si", "8c", 0.1384, 0.0003, 0.0762], ["O", "4b", 0.25, 0.0118, 0.0765], ["O", "4b", 0.25, 0.1895, 0.2596], ["O", "4b", 0.25, 0.2524, 0.6741], ["O", "4b", 0.25, 0.3235, 0.304], ["O", "8c", 0.0009, 0.3299, 0.3355], ["O", "8c", 0.0309, 0.1879, 0.3674], ["O", "8c", 0.0351, 0.0866, 0.5076], ["O", "8c", 0.0869, 0.0568, 0.9928], ["O", "8c", 0.1066, 0.4738, 0.8332], ["O", "8c", 0.1122, 0.4522, 0.3743], ["O", "8c", 0.1614, 0.3472, 0.732], ["O", "8c", 0.1646, 0.1575, 0.6779]], "relaxed_in": "r²SCAN", "starting_structure": "a calculated one from the Materials Project"}, "values": {"refractive_index_at_long_wavelengths": 1.67, "electronic_permittivity": 2.8, "refractive_index_at_589_nm": 1.69, "refractive_index_at_589_nm_by_polarisation": {"along a": 1.68, "along b": 1.69, "along c": 1.69}, "birefringence_at_long_wavelengths": 0.009, "birefringence_at_589_nm": 0.009, "abbe_number": 64, "onset_of_direct_absorption_at_1_per_μm_eV": 6.95, "onset_above_band_gap_eV": 0.47, "onset_of_direct_absorption_at_10_per_μm_eV": 7.72, "direct_absorption_at_589_nm_per_μm": 0, "efficiency_of_an_ideal_solar_cell_0.5_μm_thick_by_direct_absorption_percent": 0.0}, "ground_state": {"method": "r²SCAN", "program": "dft", "energy_above_hull_meV_per_atom": 0, "magnetic_order": "none"}, "notes_on_the_results": {"notes": ["Every transition is moved up by 1.08 eV, which makes the least direct gap 6.55 eV, as in HSE06. The band gap in HSE06 is 6.48 eV, and without phonons nothing is absorbed between the two.", "The transition across r²SCAN's least direct gap, at Γ, is weak: its Kane energy 2|p|²/m is 0.10 eV, as a mean over polarisations (0.31 along a, 0.00 along b and 0.00 along c). That is summed over the 2 transitions within about 0.03 eV of the lowest. The first transition at that point whose mean Kane energy is 1 eV or more lies 0.62 eV higher.", "Direct absorption that is under 1 per μm, but can still matter in a thick piece, begins at the least direct gap of 6.55 eV.", "Some polarisation reaches 1 per μm at 6.88 eV, and at 7.14 eV all of them do, a spread of 0.25 eV. By axis, it is first reached at 7.14 eV along a, 6.92 eV along b and 6.88 eV along c.", "Up to 14 eV, the mean ε₂, smoothed by 0.1 eV, has a peak of 3.7 at 10.0 eV."]}, "run_times": {"this_property": ["HSE06 single point with band energies (66 atoms, 6 k-points, bands at 5 k-points): 68 s on 32 vCPUs (Intel Xeon).", "r²SCAN single point with independent-particle optics (66 atoms, 20 k-points, 478 bands, k·p interpolation between the k-points): 2.0 min on 16 vCPUs (Intel Xeon).", "r²SCAN single point with independent-particle optics (66 atoms, 20 k-points, 1 k-point for the optics, 186 empty bands): 47 s on 16 vCPUs (AMD EPYC).", "Together these used 81 vCPU-minutes."]}}